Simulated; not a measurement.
{"formula": "Pt3Sn2Bi", "space_group": "Cmcm", "property": "plasma frequency and Fermi velocity", "method": {"name": "r²SCAN", "program": "The DFT code and BoltzTraP2 26.3.1", "known_error": "In our tests on 28 metals, its plasma frequencies missed the measured ones by 13% in the median and were mostly too high, most of all in the magnets Fe and FeSn, at 1.7 and 2.6 times the measured."}, "notes": ["BoltzTraP2 interpolated the bands from 2496 irreducible k-points. The sums over the Fermi surface are at 300 K, without spin–orbit coupling. The plasma frequency is Drude's, unscreened. All electrons are taken to have one mean free path λ, which isn't calculated. Correlations that make electrons heavier are left out."], "structure": {"cell": {"a": 12.696, "b": 7.262, "c": 5.511}, "sites": [["Pt", "4a", 0, 0, 0], ["Pt", "8e", 0.322, 0, 0], ["Sn", "8g", 0.1643, 0.1682, 0.25], ["Bi", "4c", 0, 0.6623, 0.25]], "relaxed_in": "r²SCAN", "starting_structure": "a calculated one from the Alexandria database"}, "values": {"plasma_frequency_eV": 4.67, "rms_fermi_velocity_1e5_m_per_s": 6.72, "resistivity_times_mean_free_path_1e-16_ohm_m2": 16.8, "lowest_plasma_frequency_eV": 4.2, "highest_plasma_frequency_eV": 4.9, "resistivity_times_mean_free_path_along_best_axis_1e-16_ohm_m2": 15.4, "resistivity_times_mean_free_path_along_worst_axis_1e-16_ohm_m2": 19.9}, "ground_state": {"method": "r²SCAN", "program": "dft", "energy_above_hull_meV_per_atom": 18, "magnetic_order": "none"}, "notes_on_the_results": {"notes": ["The plasma frequency is 4.90 eV along b, 4.88 along a and 4.20 along c, with a root mean square of 4.67. On their own k-mesh, these sums have 0.39 states per eV and atom at the Fermi level.", "The resistivity times λ is 15.4 × 10⁻¹⁶ Ω m² along b, 15.9 along a and 19.9 along c, with a harmonic mean of 16.8.", "The remaining notes are on the crystal's structure and ground state.", "Another structure of this formula, one from our own calculations in space group Cmcm too but with its atoms arranged differently, lies 16 meV per atom below the crystal."]}, "run_times": {"this_property": ["r²SCAN single point with band energies, 11 runs (12 atoms, 192 k-points): from 12 s (bands at 60 k-points) to 57 s (bands at 960 k-points) on 16 vCPUs (AMD EPYC), summing to 6.1 min.", "BoltzTraP2, band interpolation and Boltzmann transport, 5 runs (12 atoms, 6 bands): from 6 s (60 irreducible k-points) to 43 s (2,496 irreducible k-points) on 4 vCPUs, summing to 79 s.", "Together these used 1.7 vCPU-hours."]}}